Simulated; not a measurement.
{"step": "AlH2Br* → AlHBr* + H*", "face": "Al₃Ti(110)", "about": "Part of a network of reactions for the thermal atomic layer deposition of Al3Ti on itself. The slab was cut from the crystal at rev-vdW-DF2's lattice (a = 3.833, c = 8.610 Å), and is 8.1 Å thick, with its lowest 57% of atoms held and Al outermost. In rev-vdW-DF2 it had the lowest surface energy of 23 endings of 9 low-index faces that aren't polar, each in its smallest cell, at chemical potentials midway between those of the film's equilibria with its two neighbouring solids. In rev-vdW-DF2's tests of this slab with Cl, CO and an adatom, a finer k-mesh than the energies' moved an energy of adsorption by up to 0.03 eV (1.9%), a wider cell (where the site was the same) by 0.007 eV (0.5%), and more held layers by 0.07 eV (4.5%), where the percentages are of those energies' mean size.", "method": "Plane-wave PAW DFT in our DFT code. rev-vdW-DF2 made the structures and vibrations, from starts that learned potentials proposed, and r²SCAN+rVV10, optB88-vdW and RPBE are single points on those structures. optB88-vdW is close kin to rev-vdW-DF2, so their agreement shows little, and RPBE has no dispersion, so it binds large fragments too weakly. A star marks what is adsorbed. Each fragment is alone in its cell on a clean face, where a film that grows is crowded and rough. Energies are electronic, with no zero-point energy unless they say so. The slab is Al66Ti18, with its lowest 48 atoms held, in a cell of 1.40 nm² by 25 Å, with a dipole correction. Its k-mesh is 2×2 shifted for structures and 3×3 shifted for energies, which are extrapolated from a Gaussian smearing of 0.2 eV. Each energy had a search for lower electronic states. rev-vdW-DF2's also tested for a magnet, and the other methods have spin only where it found one. Wavenumbers are with the slab held still, so by the reduced mass the stretch of a bond to one of its atoms is too low, by up to about half where that atom is much the lighter. Reactants and products are each at their lowest found, and apart, from runs that aren't among those timed here. Free molecules and solids were relaxed in rev-vdW-DF2 too, in cells and meshes of their own, and each method has one cutoff for them and the slab. Atoms count as bonded within 1.22 times the sum of their covalent radii plus 0.1 Å, and hollows of different stacking aren't told apart.", "search": "The learned potential PET-MAD began 18 scans and 40 guesses with the bonds half made, and refined the lowest, which it also tried at 24 other places. Another learned potential climbed from 32 copies of the lowest tops. DFT tried 4 of the lowest paths, and a lower one may exist. Moves between sites and conformers are taken to be faster than the step. One calculator jumped between all these structures, which is the likely cause of any warning on its trajectory's energy.", "known_errors": ["Against 15 barriers of small molecules on Ru, Rh, Ir and NiAl, derived from measurements (three are those of functionals that match molecular beams, one of them RPBE), the mean absolute error was 0.41 eV (46% of the mean size) in rev-vdW-DF2, 0.50 (55%) in r²SCAN+rVV10, 0.35 (39%) in optB88-vdW and 0.16 (18%) in RPBE. On average rev-vdW-DF2 put the 7 from the gas 0.56 eV (77%) too low, the 5 splittings on the surface 0.29 eV (31%) too low and the 3 recombinations 0.28 eV (22%) too high. In rev-vdW-DF2, 29 differences between them of over 0.2 eV (0.87 on average) were 58% off, and 86% had the right sign. So rev-vdW-DF2 missed our pass mark (0.2 eV and 25%, with differences under 50% off and 85% right in sign). RPBE met it. Trends between faces are barely tested. No measured case had a halogen, a precursor or a large ligand, or was on Mo or a silicide.", "In all 26 whole reactions that were checked against tabulated enthalpies (of metal halides, carbonyls and RuO₄), all four methods put the way from the gaseous precursor to the film too far uphill, by a mean 1.6 to 1.9 eV a molecule (47% to 57% of the mean size). Their spread doesn't show this error, and how it's shared among the steps is unknown.", "A random 162 steps were searched again on PET-MAD alone, about three times as hard and from another seed. In rev-vdW-DF2 its top was over 0.1 eV lower (about 14% of a typical barrier) in 24, and that much higher in 11. Only 10 of the lower ones were converged saddles that lead to the products, and those were at most 0.5 eV lower.", "As a test of the program alone, VASP made r²SCAN+rVV10 single points on the same structures for 1099 steps of smaller fragments without spin. Its barriers differed from our DFT code's by a mean 0.004 eV (0.6% of their mean size), and by at most 0.03."], "outcome": "The top is a saddle that was converged on DFT's forces, with a negative curvature along its mode. DFT relaxations from its two sides gave the structures before and after it. Those could stop at 0.05 eV/Å, so either may be a shelf and no true minimum.", "top_above_the_reactants_eV": {"r²SCAN+rVV10": 0.44, "optB88-vdW": 0.43, "RPBE": 0.4}, "top_above_the_free_molecule_eV": {"rev-vdW-DF2": -1.55, "r²SCAN+rVV10": -1.76, "optB88-vdW": -1.47, "RPBE": -1.06, "range": "0.70 eV, 48% of their mean size (0.29 eV without RPBE)", "signs": "agree"}, "reaction_energy_eV": {"rev-vdW-DF2": 0.04, "r²SCAN+rVV10": 0.06, "optB88-vdW": 0.08, "RPBE": 0.1, "range": "0.06 eV, of values near zero (0.04 eV without RPBE)", "signs": "agree"}, "rates": {"about": "By transition-state theory, at kT/h over the highest in free energy of the top and the two sides, with no tunnelling, diffusion or count of equivalent paths. Where two fragments meet, a constant is per site, and is to be multiplied by both coverages. The adsorbate's atoms vibrate harmonically on a rigid slab, with imaginary modes and those under 50 cm⁻¹ raised to that, which understates the entropy of what is loosely bound.", "°C": [200, 300, 400], "forward": {"rev-vdW-DF2_zero_point_change_to_the_top_eV": -0.08, "rev-vdW-DF2_prefactor_over_the_top_at_300_°C_per_s": "1.6e+13", "log10_rate_constant_per_s": {"rev-vdW-DF2": [9.6, 10.3, 10.8], "r²SCAN+rVV10": [9.3, 10.0, 10.6], "optB88-vdW": [9.4, 10.1, 10.6], "RPBE": [9.7, 10.4, 10.8], "range": [0.4, 0.4, 0.2], "range_without_RPBE": [0.3, 0.3, 0.2]}}, "backward": {"rev-vdW-DF2_zero_point_change_to_the_top_eV": -0.05, "rev-vdW-DF2_prefactor_over_the_top_at_300_°C_per_s": "1.3e+13", "log10_rate_constant_per_s": {"rev-vdW-DF2": [9.7, 10.4, 10.8], "r²SCAN+rVV10": [9.5, 10.2, 10.7], "optB88-vdW": [9.9, 10.5, 11.0], "RPBE": [10.4, 10.9, 11.3], "range": [0.9, 0.7, 0.6], "range_without_RPBE": [0.4, 0.3, 0.3]}}, "from_the_gas": {"about": "Of an ideal gas that is trapped at every collision, and then either leaves or takes this step, on 15 sites a nm².", "collisions_per_site_and_s_at_10_Pa": [7700.0, 7000.0, 6500.0], "log10_chance_per_collision": {"rev-vdW-DF2": [0.0, 0.0, 0.0], "r²SCAN+rVV10": [0.0, 0.0, 0.0], "optB88-vdW": [0.0, 0.0, 0.0], "RPBE": [0.0, 0.0, 0.0], "range": [0.0, 0.0, 0.0], "range_without_RPBE": [0.0, 0.0, 0.0]}}}, "in_rev-vdW-DF2": {"apart": {"AlH2Br*": "Al to 4 Al and 1 Ti; H to 1 Al (×2)", "AlHBr*": "Al to 4 Al and 1 Ti; H to 1 Al", "H*": "H to 2 Al and 1 Ti"}, "along_the_path": {"before": {"eV_against_the_top_on_the_structures_mesh": -0.39, "parting_Al1–H4_Å": 1.79, "bonded": "Al to 4 Al and 1 Ti; H to 1 Al (×2)"}, "top": {"eV_against_the_top_on_the_structures_mesh": 0.0, "parting_Al1–H4_Å": 2.7, "bonded": "Al to 4 Al and 1 Ti; H to 1 Al (×2)"}, "after": {"eV_against_the_top_on_the_structures_mesh": -0.09, "parting_Al1–H4_Å": 3.32, "bonded": "Al to 4 Al and 1 Ti; H to 1 Al; H to 2 Al"}}, "at_the_top": {"bonds_to_the_slab_Å": {"Al1–Ti(s)": [2.63], "Al1–Al(s)": [2.63, 2.81, 2.93, 3.13], "H3–Al(s)": [1.78], "H4–Al(s)": [1.7]}, "own_bonds_Å": {"Al1–Br2": 2.3, "Al1–H3": 1.79}, "bader_charge_e": -1.4, "bader_charges_e": {"Al1": 0.97, "Br2": -0.77, "H3": -0.85, "H4": -0.74}, "work_function_eV": {"clean": 4.3, "with_it": 4.7}, "d_band_centre_of_the_bonded_atoms_when_clean_eV": 1.23, "largest_move_of_a_slab_atom_Å": 0.14, "wavenumbers_cm-1": "490i 28 32 100 156 233 400 419 501 1082 1237 1417", "structure_Å": "Al1 0.00 0.00 1.28; Br2 0.99 -0.50 3.30; H3 -1.12 1.32 1.72; H4 -1.98 -1.83 1.39; Ti(s) 0.33 -0.13 -1.32; Al(s) -1.05 -2.29 0.05; Al(s) 1.67 2.01 -0.04; Al(s) 1.70 -2.29 -0.02; Al(s) -1.13 2.07 0.11"}}, "notes": ["No barrier was sought between the gas and its adsorbed state."], "run_times": ["a search for a fragment's poses with the learned potential PET-MAD (88 atoms): 178 s on 16 vCPUs (AMD EPYC).", "a search for a step's saddles with the learned potential PET-MAD (88 atoms): 581 s on 16 vCPUs (AMD EPYC).", "rev-vdW-DF2 search for a saddle and its ends in our DFT code, with the learned potential PET-MAD choosing the steps, 2 runs (88 atoms): 684 to 1,382 s each on 16 vCPUs (Intel Xeon).", "rev-vdW-DF2 relaxation of a slab in our DFT code (84 atoms): 22 s on 16 vCPUs (AMD EPYC).", "rev-vdW-DF2 single point on a slab in our DFT code, with a search for lower electronic states, 3 runs (84 to 88 atoms): 16 to 228 s each on 16 vCPUs (AMD EPYC).", "r²SCAN+rVV10 single point on a slab in our DFT code, with a search for lower electronic states, 2 runs (84 to 88 atoms): 87 to 144 s each on 16 vCPUs (AMD EPYC, Intel Xeon).", "optB88-vdW single point on a slab in our DFT code, with a search for lower electronic states, 2 runs (84 to 88 atoms): 23 to 74 s each on 16 vCPUs (AMD EPYC, Intel Xeon).", "RPBE single point on a slab in our DFT code, with a search for lower electronic states, 2 runs (84 to 88 atoms): 21 to 25 s each on 16 vCPUs (AMD EPYC).", "searches for saddles and their ends with a learned potential, and not DFT (88 atoms): 14 s on one shared H100.", "rev-vdW-DF2 force constants of an adsorbate by finite differences in our DFT code (88 atoms): 327 s on 16 vCPUs (Intel Xeon)."]}